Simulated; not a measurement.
{"formula": "Nb12Sn3Bi", "space_group": "Pmmm", "property": "relaxed structure and formation energy", "method": {"name": "r²SCAN", "program": "dft", "known_error": "On alloys and other crystals with few anions or none in our tests, it missed measured formation enthalpies by 0.05 eV per atom and volumes by 1.5% on average. Its competing phases and elements may have used any of our builds. Put on one zero, their energies agreed within 0.13 meV per atom in nine of ten, but about one magnetic run in fifty ended in another state."}, "notes": ["A learned potential took the relaxation's first steps, and DFT finished it. No distortion of lower symmetry was looked for, except any that an order of spins or orbitals brings, so the crystal may be unstable against one.", "The values with spin–orbit coupling rest on a further run, with no atom moved. All the others leave it out.", "The hull is built from a list of measured and predicted phases of these elements, in the same method. Most of those were relaxed by a learned potential and then loosely by DFT, which in a few left the potential's cell as it was.", "In our tests the cohesive energies of 22 transition metals missed by 0.4 eV per atom on average, and a compound carries its elements' errors in proportion.", "Without spin–orbit coupling, which lowers free atoms of Tl, Pb, Bi and Po, the cohesive energy is too high.", "The states at the Fermi level are averaged over about 0.1 eV.", "A label such as Nb1 counts that element's sites, in the structure's order.", "The formation energy is relative to bcc Nb, grey Sn and rhombohedral Bi.", "Our list of phases has no other structure of this formula, so none was compared.", "r²SCAN puts grey tin, the reference for Sn, about 0.1 eV per atom too far below white tin, the metal (against the real difference in Mehl et al., arXiv:2010.07168). So a metal's formation energy can be about 0.1 eV too high for each Sn atom, as our fit to measured intermetallics also finds, with a wide scatter. That changes its energy above the hull only where elemental Sn is a competing phase."], "structure": {"cell": {"a": 5.344, "b": 5.299, "c": 10.621}, "sites": [["Nb", "2m", 0, 0.2561, 0], ["Nb", "2n", 0, 0.2471, 0.5], ["Nb", "2s", 0.5, 0, 0.1265], ["Nb", "2s", 0.5, 0, 0.3713], ["Nb", "4x", 0.2491, 0.5, 0.2466], ["Sn", "1f", 0.5, 0.5, 0], ["Sn", "2q", 0, 0, 0.2496], ["Bi", "1h", 0.5, 0.5, 0.5]], "relaxed_in": "r²SCAN", "before_relaxation": {"source": "a guess, made by putting other elements into another crystal's structure, and relaxing or resizing it with learned potentials", "space_group": "Pmmm", "cell": {"a": 5.324, "b": 5.327, "c": 10.653}, "sites": [["Nb", "2m", 0, 0.2512, 0], ["Nb", "2n", 0, 0.2468, 0.5], ["Nb", "2s", 0.5, 0, 0.1237], ["Nb", "2s", 0.5, 0, 0.3726], ["Nb", "4x", 0.2486, 0.5, 0.2482], ["Sn", "1f", 0.5, 0.5, 0], ["Sn", "2q", 0, 0, 0.2489], ["Bi", "1h", 0.5, 0.5, 0.5]]}}, "values": {"formation_energy_eV_per_atom": -0.182, "energy_above_hull_meV_per_atom": 0, "cohesive_energy_eV_per_atom": 5.76, "band_gap_eV": 0.0, "states_at_fermi_level_per_eV_per_atom": 1.31, "unenhanced_sommerfeld_coefficient_mJ_per_K2_per_mol_of_atoms": 3.08, "density_g_per_cm3": 9.28, "volume_Å3_per_atom": 18.8, "magnetic_order": "none", "formation_energy_with_spin_orbit_eV_per_atom": -0.174, "band_gap_with_spin_orbit_eV": 0.0, "states_at_fermi_level_with_spin_orbit_per_eV_per_atom": 1.3, "dimensions_of_bonding": 3, "is_polar": false, "nearest_neighbours_Å": {"Nb–Nb": 2.59, "Nb–Sn": 2.94, "Nb–Bi": 2.98}, "neighbours": {"Nb1 and Nb3": "10 Nb (2 at 2.59 to 2.71 and 8 at 3.21 to 3.28 Å) and 4 Sn at 2.97 to 2.98 Å", "Nb2 and Nb4": "10 Nb (2 at 2.60 to 2.73 and 8 at 3.25 to 3.29 Å), 2 Sn at 2.96 to 2.97 Å and 2 Bi at 2.98 to 2.99 Å", "Nb5": "10 Nb (2 at 2.66 to 2.68 and 8 at 3.21 to 3.29 Å), 3 Sn (1 at 2.94 and 2 at 2.97 Å) and 1 Bi at 3.01 Å", "Sn1 and Sn2": "12 Nb at 2.94 to 2.98 Å [icosahedron]", "Bi": "12 Nb (4 at 2.98, 4 at 2.99 and 4 at 3.01 Å) [icosahedron]"}, "lowest_mixture_of_other_formulas": [{"formula": "Nb3Sn", "space_group": "Pm-3n", "share_of_atoms": 0.5, "formation_energy_eV_per_atom": -0.226, "structure_is_from": "the Materials Project"}, {"formula": "Nb6SnBi", "space_group": "Pm-3", "share_of_atoms": 0.5, "formation_energy_eV_per_atom": -0.139, "structure_is_by_analogy": true}], "energy_above_that_mixture_meV_per_atom": 0}, "notes_on_the_results": {"notes": ["The relaxed crystal is itself among the listed phases, one built by analogy with a form of Nb₁₂Sn₃Sb.", "No lower state came from starting with parallel or opposed spins. The first, coarse run had moments, which died in the relaxation."]}, "run_times": {"relaxation_and_ground_state": ["The learned potential PET-MAD, first guess at the structure, which DFT may not use (16 atoms): 11 s on 4 vCPUs (AMD EPYC).", "r²SCAN single point, 2 runs (16 atoms): 30 s (120 k-points, light settings) and 39 s (36 k-points, spin-polarised) on 4 vCPUs (Intel Xeon).", "r²SCAN single point, 13 runs (16 atoms): from 9 s to 56 s (both of those: 120 k-points, spin-polarised, light settings) on 16 vCPUs, summing to 4.5 min.", "r²SCAN relaxation, 3 runs (16 atoms, 6 steps): from 27 s (144 k-points, spin-polarised) to 50 s (294 k-points) on 16 vCPUs, summing to 2.1 min.", "r²SCAN single point with band energies (16 atoms, 144 k-points, bands at 162 k-points): 28 s on 16 vCPUs (Intel Xeon).", "r²SCAN single point with density of states (16 atoms, 64 k-points, 512-point k-mesh for the density of states): 21 s on 16 vCPUs (Intel Xeon).", "r²SCAN+SOC single point with density of states (16 atoms, 64 k-points, 512-point k-mesh for the density of states): 33 s on 16 vCPUs (AMD EPYC).", "Together these used 2.2 vCPU-hours."]}}